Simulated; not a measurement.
{"formula": "Zn2TeS", "space_group": "Cm", "property": "surface energy and band edges", "of": {"face": "(1 0 0)", "terminations": ["half a plane of Zn, with Zn at 0.21 Å and S at 0.87 Å beneath it as cut", "half a plane of Zn, with TeS at 2.38 Å beneath it as cut"]}, "method": {"name": "r²SCAN on a slab", "program": "dft"}, "notes": ["The cut leaves half of one plane on each side, and a face that ends in a whole plane can have very different values.", "The cut breaks 5.2 Zn–S (2.35 to 2.40 Å) and 5.2 Zn–Te (2.62 to 2.64 Å) bonds per nm², for the two new faces together.", "The slab's two sides differ, so its energy and stress are their means, and any pair of numbers is in the order of the terminations.", "The slab is bare and stoichiometric. A learned potential (PET-OMat) chose its cut.", "The values leave out spin–orbit coupling.", "The remaining notes are on the crystal's structure and ground state.", "The gap in r²SCAN is typically 20 to 30% too narrow, by our tests."], "caution": "Some of these results are doubtful; see the notes after them.", "structure": {"cell": {"a": 13.464, "b": 4.078, "c": 7.037, "beta": 100.39}, "sites": [["Zn", "2a", 0, 0, 0], ["Zn", "2a", 0.2278, 0, 0.748], ["Zn", "2a", 0.4718, 0, 0.4433], ["Zn", "2a", 0.7437, 0, 0.2031], ["Te", "2a", 0.4256, 0, 0.7915], ["Te", "2a", 0.6692, 0, 0.5256], ["S", "2a", 0.1784, 0, 0.0482], ["S", "2a", 0.921, 0, 0.275]], "relaxed_in": "r²SCAN", "starting_structure": "a calculated one from the Alexandria database", "slab": {"atoms": 48, "thickness_A": 19.9, "surface_cell": {"a": 7.04, "b": 8.16, "gamma": 90.0}}}, "values": {"mean_surface_energy_J_per_m2": null, "ionisation_energy_eV": null, "electron_affinity_eV": null}, "ground_state": {"method": "r²SCAN", "program": "dft", "energy_above_hull_meV_per_atom": 50, "magnetic_order": "none"}, "notes_on_the_results": {"notes": ["As cut, the slab has an electric field inside, from a polar cut or from charge that passes between its sides, and it wasn't relaxed. Another termination of this face needn't have one. Such a field tilts a slab's levels, and makes its energy depend on its thickness. So its figures are unreliable, and none is given as a value."], "on_the_method": {"known_error": "None applies, since it gives no value."}}, "run_times": {"this_property": ["The learned potential PET-OMat, first guess at the structure, which DFT may not use (8 atoms): 9 s on 4 vCPUs (AMD EPYC).", "The learned potential PET-OMat, screening and relaxations of candidate slabs, 4 runs (at most 128 atoms): from 57 s (1 face) to 4.4 min (15 faces) on 16 vCPUs (AMD EPYC), summing to 8.4 min.", "r²SCAN relaxation in a fixed cell (40 atoms, 6 k-points, cell with vacuum, 4 steps): 3.2 min on 4 vCPUs (Intel Xeon Platinum 8259CL).", "r²SCAN relaxation in a fixed cell (48 atoms, 6 k-points, cell with vacuum, 5 steps): 46 s on 16 vCPUs (AMD EPYC).", "r²SCAN single point, 3 runs: from 7 s (8 atoms, 72 k-points) to 53 s (40 atoms, 6 k-points, cell with vacuum) on 4 vCPUs (Intel Xeon), summing to 91 s.", "r²SCAN single point (48 atoms, 6 k-points, cell with vacuum): 24 s on 16 vCPUs (AMD EPYC).", "r²SCAN relaxation in a fixed cell, 2 runs (6 k-points, cell with vacuum, 5 steps): 72 s (64 atoms) and 1.9 min (72 atoms) on 16 vCPUs (Intel Xeon).", "r²SCAN single point, 13 runs: from 19 s (64 atoms, 6 k-points, cell with vacuum) to 7.0 min (48 atoms, 56 k-points, cell with vacuum) on 16 vCPUs, summing to 22 min.", "r²SCAN single point, 4 runs: from 18 s (8 atoms, 75 k-points) to 45 s (48 atoms, 2 k-points, cell with vacuum) on 4 vCPUs (Intel Xeon), summing to 2.1 min.", "r²SCAN single point with band energies, 2 runs (6 k-points, bands at 17 k-points, cell with vacuum): 64 s (64 atoms) and 2.8 min (72 atoms) on 16 vCPUs.", "r²SCAN single point with band energies, 2 runs (8 atoms, bands at 1 k-point): 9 s (36 k-points) and 11 s (64 k-points) on 4 vCPUs (Intel Xeon).", "HSE06 single point with band energies (8 atoms, 64 k-points, bands at 1 k-point): 23 s on 16 vCPUs (Intel Xeon).", "HSE06 single point, 2 runs (2 k-points, cell with vacuum): 89 s (40 atoms) and 93 s (48 atoms) on 16 vCPUs (Intel Xeon).", "Together these used 12 vCPU-hours.", "These runs were for 6 cuts of its faces together."]}}